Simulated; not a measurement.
{"formula": "Sr2SbAs2", "space_group": "P4/mbm", "property": "Mössbauer parameters", "of": {"nucleus": "121Sb"}, "method": {"name": "r²SCAN+rVV10", "program": "dft", "known_error": "In our tests its isomer shifts missed 16 measured ones by 0.5 mm/s on average, and its quadrupole couplings missed 83 measured ones of various elements, three of them Sb's, by 10% in the median."}, "notes": ["The parameters are for atoms at rest. Velocities are for the γ ray of 37.13 keV. The coupling is eQVzz, for the ground level's tabulated quadrupole moment Q of −543 mb (Stone, IAEA, INDC(NDS)-0833, 2021).", "The isomer shift is against InSb, from the density at the nucleus by a straight line that is fitted to the measured shifts of 16 sites. In our tests that line put InSb itself at +0.47 mm/s, and not at zero. How well it ranks similar crystals hasn't been tested.", "Spin–orbit coupling is left out, which can move the gradients at and beside Sb. In our tests it moved some heavy elements' by next to nothing, and Bi's in Bi₂Se₃ by over half."], "structure": {"cell": {"a": 7.994, "c": 4.309}, "sites": [["Sr", "4g", 0.1518, 0.6518, 0], ["Sb", "2b", 0, 0, 0.5], ["As", "4h", 0.3423, 0.8423, 0.5]], "relaxed_in": "r²SCAN+rVV10", "starting_structure": "a calculated one from the Alexandria database"}, "values": {"sites": {"Sb": {"isomer_shift_mm_per_s": -3.13, "quadrupole_coupling_mm_per_s": 14.61, "Vzz_1e21_V_per_m2": -33.3, "asymmetry": 0, "Vzz_axis": "along c"}}}, "ground_state": {"method": "r²SCAN+rVV10", "program": "dft", "energy_above_hull_meV_per_atom": 107, "magnetic_order": "none"}, "notes_on_the_results": {"notes": ["By Löwdin's projections, Sb's valence shell holds 1.70 s and 3.01 p electrons, of which the p orbital along the axis of Vzz holds 1.26 electrons, and the two across it 0.88 each on average. These counts move charge from anions to cations, so they compare only between sites with like neighbours, and to about 0.03 electron. In our tests such counts followed large changes of a gradient, but not always those of about 10%. In a few test crystals an s electron was worth about −19 mm/s of shift, and a p electron +1."]}, "run_times": {"this_property": ["r²SCAN+rVV10 single point with electric field gradients, 2 runs (10 atoms): 12 s (1,440 k-points) and 12 s (640 k-points) on 16 vCPUs.", "r²SCAN+rVV10 single point (10 atoms, 350 k-points): 81 s on 4 vCPUs (Intel Xeon).", "Together these used 12 vCPU-minutes."]}}